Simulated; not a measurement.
{"formula": "CsBaMn2I8", "space_group": "P-3", "property": "Bader charges", "method": {"name": "r²SCAN+U+rVV10 (U = 1.7 eV on Mn), with Bader's analysis of the density", "program": "our DFT code", "known_error": "In our tests on over 100 crystals, our DFT code's and VASP's mean charges of an element differed by 0.01 e in the median, and by about 0.3 e at most, in perchlorates, where our DFT code's match a calculation with all the electrons."}, "notes": ["Sites are numbered by element in the order of the structure's list, and are given only where an element's atoms differ by 0.05 e or more.", "A Bader charge is not an oxidation state: in a salt it's usually smaller, and in an alloy it also counts how the atoms share the space.", "Our own script averages the atoms' charges, and gives any maximum of the density on a bond between two like atoms of a non-metal or metalloid to those atoms.", "Electrons between the atoms, as in an electride, count as an atom's unless the density has a maximum there.", "The values leave out spin–orbit coupling.", "The remaining notes are on the crystal's structure and ground state.", "r²SCAN+U+rVV10 can choose the wrong magnetic order, or give one to a crystal that really has none."], "caution": "The crystal's structure or ground state is in some doubt; see the notes after the results.", "structure": {"cell": {"a": 7.417, "c": 11.46}, "sites": [["Cs", "1a", 0, 0, 0], ["Ba", "1b", 0, 0, 0.5], ["Mn", "2d", "1/3", "2/3", 0.2284], ["I", "2d", "1/3", "2/3", -0.0038], ["I", "6g", 0.0205, 0.3541, 0.6979]], "relaxed_in": "r²SCAN+U+rVV10 (U = 1.7 eV on Mn)", "starting_structure": "a calculated one from the Alexandria database"}, "values": {"mean_charges_e": {"Cs": 0.87, "Ba": 1.52, "Mn": 1.16, "I": -0.59}, "charges_of_unlike_sites_e": {"I1": -0.52, "I2": -0.61}, "mean_basin_volumes_Å3": {"Cs": 44.8, "Ba": 30.1, "Mn": 16.0, "I": 53.9}}, "ground_state": {"method": "r²SCAN+U+rVV10", "program": "our DFT code", "energy_above_hull_meV_per_atom": 129, "magnetic_order": "ferromagnetic", "kind_of_order_is_decided_in_this_method": false}, "notes_on_the_results": {"notes": ["The remaining notes are on the crystal's structure and ground state.", "The magnetic order is undecided, since the lowest states are too close to rank with confidence.", "The Mn ions lie on a symmetry axis and, by a rough count from the net moment, may have their d level partly filled. Uniform strains that split it led to no clearly lower state, but no run started from a Jahn–Teller distortion that alternates from ion to ion. So r²SCAN+U+rVV10 could have missed a gap that needs such a distortion, or an order of the orbitals or charges.", "The ground state's Fermi level lies about 0.2 eV below a gap of about 3.3 eV, with 1 hole between them for every 12 atoms.", "The crystal comes out as a metal with its U, which suits insulators: a U favours moments, and an order of charges or orbitals that would open a gap can be missed."]}, "run_times": {"this_property": ["Our DFT code, r²SCAN+U+rVV10 single point with Bader charges (12 atoms, 192 k-points, spin-polarised): 83 s on 16 vCPUs (Intel Xeon)."]}}